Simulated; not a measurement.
{"formula": "CuSbOSe", "space_group": "Aem2", "property": "spin–orbit splittings at the band edges", "method": {"name": "r²SCAN with spin–orbit coupling", "program": "dft", "known_error": "In our tests on 11 semiconductors with no atom heavier than tellurium, r²SCAN's split-off energies were typically 5% under the measured ones (in Carrier and Wei, arXiv:cond-mat/0403409), while its gaps are usually too narrow, and its spin splittings have had only one test against measurement (Sakano et al., arXiv:1205.3005)."}, "notes": ["The bands, and so the gap, were made self-consistent with spin–orbit coupling, with no atom moved.", "Coordinates of k are in the reciprocal axes of the conventional cell.", "The remaining notes are on the crystal's structure and ground state.", "r²SCAN puts Cu's and Ag's filled d levels too high, so such a compound's gap is typically 0.6 to 1.1 eV too narrow, and can close."], "caution": "Some of these results are doubtful; see the notes after them.", "structure": {"cell": {"a": 8.858, "b": 5.559, "c": 5.834}, "sites": [["Cu", "4a", 0, 0, 0], ["Sb", "4c", 0.3662, 0.25, 0.1527], ["O", "4b", 0.5, 0, 0.5019], ["Se", "4c", 0.1693, 0.25, 0.7833]], "relaxed_in": "r²SCAN", "starting_structure": "a calculated one from the Open Quantum Materials Database"}, "values": {"r²SCAN_gap_without_the_coupling_eV": 0.82, "r²SCAN_gap_with_the_coupling_eV": 0.79, "valence_top_at": "near k = (0, 0.31, 0)", "conduction_bottom_at": "near k = (0.46, 0, 0)", "valence_spin_splitting_meV": 20, "conduction_spin_splitting_meV": 16, "conduction_spin_splitting_coefficient_α_eV_Å": 0.28}, "ground_state": {"method": "r²SCAN", "program": "dft", "energy_above_hull_meV_per_atom": 73, "magnetic_order": "none"}, "notes_on_the_results": {"notes": ["r²SCAN's gap with the coupling, 0.79 eV, is well under HSE06's with spin–orbit coupling, 1.36, which can make the spin splittings many times too large.", "Without the coupling, neither edge is a threefold level that lies clear of the other bands, so no split-off energy is given.", "Spins at the valence edge: the band's two branches lie 20 meV apart, with their spins along [1 0 0]. The edge is a valley away from the k-points at which time reversal makes them meet, so it has no linear coefficient. Of such points the band comes nearest to the edge at the zone-boundary point k = (0.5, 0, 0), 84 meV lower, near which its branches part by 2αk, with α of 0.10 eV Å along [0 1 0], under 0.05 along [1 0 0], and next to nothing at right angles to both.", "Spins at the conduction edge: the band's two branches lie 16 meV apart. The edge lies 0.030 Å⁻¹ from the zone-boundary point k = (0.5, 0, 0), where time reversal makes them meet, and 3.4 meV lower than the band there. Near that point they part by 2αk, with a linear coefficient α of 0.28 eV Å along [1 0 0] and next to nothing across it. The spins keep mostly to one axis, along [0 1 0]. Their component along it makes up 98% of their squared length, with each direction of k weighted by its splitting squared. Rashba's pattern makes up 63% of the spins' squared length, with the same weights."]}, "run_times": {"this_property": ["r²SCAN+SOC single point with band energies (8 atoms, 100 k-points, with a search for the band edges over many further k-points): 25 s on 16 vCPUs (AMD EPYC)."]}}